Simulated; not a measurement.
{"formula": "Y5SnSi2", "space_group": "I4/mcm", "property": "relaxed structure and formation energy", "method": {"name": "r²SCAN", "program": "dft", "known_error": "On alloys and other crystals with few anions or none in our tests, it missed measured formation enthalpies by 0.05 eV per atom and volumes by 1.5% on average. Its competing phases and elements may have used any of our builds. Put on one zero, their energies agreed within 0.13 meV per atom in nine of ten, but about one magnetic run in fifty ended in another state."}, "notes": ["A learned potential took the relaxation's first steps, and DFT finished it. No distortion of lower symmetry was looked for, except any that an order of spins or orbitals brings, so the crystal may be unstable against one.", "The values with spin–orbit coupling rest on a further run, with no atom moved and the spins started along c. All the others leave it out.", "The hull is built from a list of measured and predicted phases of these elements, in the same method. Most of those were relaxed by a learned potential and then loosely by DFT, which in a few left the potential's cell as it was.", "In our tests the cohesive energies of 22 transition metals missed by 0.4 eV per atom on average, and a compound carries its elements' errors in proportion.", "The states at the Fermi level are averaged over about 0.1 eV.", "A label such as Y1 counts that element's sites, in the structure's order.", "The formation energy is relative to hcp Y (ferromagnetic in r²SCAN, unlike the real metal; the moments lower that metal by about 40 meV per Y atom), grey Sn and diamond Si.", "Our list of phases has no other structure of this formula, so none was compared.", "r²SCAN puts grey tin, the reference for Sn, about 0.1 eV per atom too far below white tin, the metal (against the real difference in Mehl et al., arXiv:2010.07168). So a metal's formation energy can be about 0.1 eV too high for each Sn atom, as our fit to measured intermetallics also finds, with a wide scatter. That changes its energy above the hull only where elemental Sn is a competing phase."], "caution": "Some of these results are doubtful; see the notes after them.", "values": {"formation_energy_eV_per_atom": -0.795, "energy_above_hull_meV_per_atom": 16, "cohesive_energy_eV_per_atom": 4.94, "band_gap_eV": 0.0, "states_at_fermi_level_per_eV_per_atom": 0.67, "unenhanced_sommerfeld_coefficient_mJ_per_K2_per_mol_of_atoms": 1.58, "density_g_per_cm3": 4.96, "volume_Å3_per_atom": 25.92, "magnetic_order": "antiferromagnetic", "kind_of_order_is_decided_in_this_method": false, "net_moment_μB_per_formula_unit": 0.0, "formation_energy_with_spin_orbit_eV_per_atom": -0.796, "band_gap_with_spin_orbit_eV": 0.0, "states_at_fermi_level_with_spin_orbit_per_eV_per_atom": 0.67, "dimensions_of_bonding": 3, "is_polar": false, "nearest_neighbours_Å": {"Y–Si": 2.91, "Y–Sn": 3.29}, "neighbours": {"Y1": "4 Si at 3.01 Å, 2 Sn at 3.41 Å and 8 Y at 3.50 Å", "Y2": "3 Si (1 at 2.91 and 2 at 3.03 Å), 2 Sn at 3.29 Å and 4 Y (2 at 3.50, 1 at 3.54 and 1 at 3.59 Å)", "Sn": "10 Y (8 at 3.29 and 2 at 3.41 Å)", "Si": "8 Y (2 at 2.91, 2 at 3.01 and 4 at 3.03 Å)"}, "shortest_distances_of_other_pairs_Å": {"Si–Si": 3.1}, "lowest_mixture_of_other_formulas": [{"formula": "Y5Si3", "space_group": "P6_3/mcm", "share_of_atoms": 0.667, "formation_energy_eV_per_atom": -0.784, "structure_is_from": "the Materials Project"}, {"formula": "Y5Sn3", "space_group": "P6_3/mcm", "share_of_atoms": 0.333, "formation_energy_eV_per_atom": -0.866, "structure_is_from": "the Materials Project"}], "energy_above_that_mixture_meV_per_atom": 16}, "structure": {"cell": {"a": 7.795, "c": 13.648}, "sites": [["Y", "4c", 0, 0, 0], ["Y", "16l", 0.1605, 0.6605, 0.14], ["Sn", "4a", 0, 0, 0.25], ["Si", "8h", 0.3595, 0.8595, 0]], "relaxed_in": "r²SCAN", "before_relaxation": {"source": "a calculated one from the Alexandria database", "space_group": "I4/mcm", "cell": {"a": 7.782, "c": 13.685}, "sites": [["Y", "4c", 0, 0, 0], ["Y", "16l", 0.1614, 0.6614, 0.14], ["Sn", "4a", 0, 0, 0.25], ["Si", "8h", 0.3617, 0.8617, 0]]}}, "notes_on_the_results": {"notes": ["The relaxed crystal is itself among the listed phases, one from Alexandria.", "The magnetic order is undecided, since the lowest states are too close to rank with confidence. DFT often gives a metal weak moments that the real one lacks, so this one's may not be real."]}, "run_times": {"relaxation_and_ground_state": ["The learned potential PET-MAD, first guess at the structure, which DFT may not use (16 atoms): 16 s on 4 vCPUs (Intel Xeon).", "r²SCAN single point, 2 runs (16 atoms): 13 s (5×5×5 k-mesh, light settings) and 21 s (3×3×3 k-mesh, spin-polarised) on 4 vCPUs (AMD EPYC).", "r²SCAN single point, 18 runs (spin-polarised): from 11 s to 94 s (both of those: 16 atoms, 5×5×5 k-mesh, light settings) on 16 vCPUs (AMD EPYC), summing to 13 min.", "r²SCAN relaxation, 2 runs (spin-polarised): 27 s (16 atoms, 5×5×5 k-mesh, 5 steps) and 57 s (32 atoms, 75 k-points, 4 steps) on 16 vCPUs (AMD EPYC).", "r²SCAN single point with band energies (32 atoms, 128 k-points, bands at 58 k-points, spin-polarised): 2.7 min on 16 vCPUs (AMD EPYC).", "r²SCAN single point with density of states (32 atoms, 32 k-points, 256-point k-mesh for the density of states, spin-polarised): 67 s on 16 vCPUs (AMD EPYC).", "r²SCAN+SOC single point with density of states (32 atoms, 32 k-points, 256-point k-mesh for the density of states): 3.2 min on 16 vCPUs (AMD EPYC).", "Together these used 5.7 vCPU-hours."]}}